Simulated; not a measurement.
{"formula": "CaTiF6", "space_group": "Fm-3m", "property": "Seebeck coefficient against doping and temperature", "of": {"carriers": "electrons"}, "method": {"name": "Boltzmann equation at a constant relaxation time, on r²SCAN's bands with spin–orbit coupling", "program": "The DFT code and BoltzTraP2 26.3.1"}, "notes": ["BoltzTraP2 interpolated the bands from 44 k-points that symmetry leaves distinct, and misses further points near the edges by about 1 meV.", "Each mass is that of one parabolic band with as many electrons and the same conductivity or Seebeck coefficient.", "While one sign of carrier conducts, the coefficient depends on how the relaxation time changes with energy, and not on its length. The second set of values has scattering in proportion to the density of states, which in doped crystals missed measurements by more, nearly always falling short, and sometimes had the wrong sign.", "Doping only moves the Fermi level in the static crystal's bands, which is crude at 10²¹ per cm³. Phonon drag and polarons are left out, and whether the crystal can be so doped or so heated isn't calculated.", "The remaining notes are on the crystal's structure and ground state.", "A measured crystal that otherwise matches it is reported with a distortion to a lower symmetry, which the calculated one lacks.", "The gap of a halide in r²SCAN is typically 25 to 35% too narrow, by our tests."], "caution": "Some of these results are doubtful; see the notes after them.", "structure": {"cell": {"a": 8.241}, "sites": [["Ca", "4a", 0, 0, 0], ["Ti", "4b", 0.5, 0.5, 0.5], ["F", "24e", 0.2731, 0, 0]], "relaxed_in": "r²SCAN", "starting_structure": "a measured one from the Crystallography Open Database"}, "values": {"net_doping_per_cm3": [1e+18, 1e+19, 1e+20, 1e+21], "seebeck_coefficient_microvolt_per_K": {"300 K": [-834, -636, -437, -238], "600 K": [-872, -674, -475, -276], "900 K": [-888, -690, -491, -291]}, "seebeck_coefficient_with_scattering_by_density_of_states_microvolt_per_K": {"300 K": [-801, -602, -404, -209], "600 K": [-852, -653, -455, -255], "900 K": [-874, -675, -477, -277]}, "conductivity_over_relaxation_time_1e18_per_ohm_m_s": {"300 K": [0.0033, 0.033, 0.33, 3.2], "600 K": [0.0019, 0.019, 0.19, 1.8], "900 K": [0.0012, 0.012, 0.12, 1.2]}, "fermi_level_above_the_conduction_band_bottom_eV": {"300 K": [-0.2, -0.14, -0.08, -0.02], "600 K": [-0.45, -0.33, -0.21, -0.09], "900 K": [-0.72, -0.54, -0.36, -0.18]}, "conductivity_mass_in_electron_masses": {"300 K": [8.5, 8.5, 8.5, 8.9], "600 K": [15, 15, 15, 16], "900 K": [23, 23, 23, 24]}, "seebeck_mass_in_electron_masses": {"300 K": [14, 14, 14, 13], "600 K": [9.4, 9.4, 9.4, 9.0], "900 K": [7.1, 7.1, 7.1, 6.8]}, "highest_power_factor_over_relaxation_time_1e10_W_per_m_K2_s": {"300 K": 18, "600 K": 14, "900 K": 9.9}, "doping_at_that_power_factor_per_cm3": {"300 K": 1e+21, "600 K": 1e+21, "900 K": 1e+21}, "seebeck_coefficient_at_that_power_factor_microvolt_per_K": {"300 K": -238, "600 K": -276, "900 K": -291}, "gap_of_these_bands_eV": 5.37}, "ground_state": {"method": "r²SCAN", "program": "dft", "energy_above_hull_meV_per_atom": 0, "magnetic_order": "none"}, "notes_on_the_results": {"notes": ["The electrons are so heavy that they may hop rather than move in bands, which the calculation assumes.", "The bands have a gap of 5.37 eV, against a gap of 5.39 eV without spin–orbit coupling.", "Within 0.3 eV of their bottom, the conduction bands have minima at Γ (one valley, shared by 2 bands) and at Γ (one valley, 0.04 eV higher).", "The highest power factor is sought among the dopings of 10¹⁷ to 10²¹ per cm³ that give the coefficient the carriers' own sign, and leave the Fermi level within 0.5 eV of the gap. At 300, 600 and 900 K it is still rising at one of those limits.", "The remaining notes are on the crystal's structure and ground state.", "The crystal's relaxation began in space group R-3m with 8 atoms in the primitive cell, and ended within 0.03 Å of the higher symmetry of space group Fm-3m."], "on_the_method": {"known_error": "In our only tests with gaps over 1 eV in r²SCAN, on three oxides and TiCoSb, whose gaps reach 2.2 eV, it fell short of all 14 measured coefficients, typically by a third."}}, "run_times": {"this_property": ["r²SCAN+SOC single point with band energies (8 atoms, 4×4×4 k-mesh, bands at 44 k-points): 7 s on 16 vCPUs (AMD EPYC).", "r²SCAN+SOC single point with band energies (8 atoms, 4×4×4 k-mesh, bands at 20 k-points): 12 s on 4 vCPUs (AMD EPYC).", "BoltzTraP2, band interpolation and Boltzmann transport (8 atoms, 12 bands, 44 irreducible k-points): 7 s on 4 vCPUs (AMD EPYC).", "BoltzTraP2, band interpolation and search for valleys (8 atoms, 12 bands, 44 irreducible k-points): 3 s on 4 vCPUs (AMD EPYC).", "Together these used 3.3 vCPU-minutes."]}}